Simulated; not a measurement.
{"material": "amorphous Si₇₄B₂₆ oxide", "family": "silicate glasses and oxynitrides", "design": {"base": "Si", "second": "B", "second_percent": 26, "third": null, "third_percent": 0, "fourth": null, "fourth_percent": 0, "nitrogen": 0}, "nominal_atomic_percent": {"B": 9.06, "O": 65.16, "Si": 25.78}, "method": "The learned potential PET-MAD-S 1.6 cooled 6 melts of about 100 atoms (starting temperature 4500 K) at 120 K/ps, with its pressure corrected to DFT's, to 45% of their starting temperature, and then to 300 K in a few ps. r²SCAN+rVV10 then relaxed each glass's atoms and volume at 0 K. Springs kept the hot anions from pairing. So fast a quench leaves more disorder than a real glass has, and the composition may really crystallise or unmix. VASP then calculated the cells in r²SCAN+rVV10 at one k-point, without spin. A cell counts as relaxed if no force is over 0.15 eV/Å. A learned potential proposes how the ions follow a strain or a field, and directions in which it slides are pinned. That can leave one cell's modulus a fifth too high. The moduli are Voigt's averages, an upper bound. Neighbours are counted within 1.32 times the cation's usual distance to its three nearest anions, and their means are over the cations. The mean bond length averages each kind of bond's median. The formation energy is from the elements' crystals and molecules, whose runs had their own cutoff and k-meshes, with no correction. The electrons' responses are plain r²SCAN's. The spectrum is of independent electrons on a finer mesh, with the empty bands raised by HSE06's shift. Tauc's line is fitted where α is 30,000 to 200,000 per cm, and no gap is given where it ends well below the cells' lowest transitions. The index is at 633 nm, from ε∞ in a finite field, with that spectrum's dispersion.", "check_against_measurements": {"summary": "Against measurements on dense films and bulk glasses of oxides and oxynitrides, this method's mean error, and its root-mean-square error in a change, were: density 1% low and 5% (45 cases); Young's modulus 18% low and 21% (29 cases); index 1% high and 3% (34 cases); dielectric constant κ 3% low and 37% (76 cases); Tauc gap 13% low and 23% (31 cases, and 1 with no value). Over amorphous materials of all sorts, they were 1% high and 2% for 50 bond lengths, and 1% high and 13% for 53 coordination numbers. No formation energy or thermal conductivity was compared.", "properties": {"density": {"bar": "met", "least_change_taken_as_resolved": "12%"}, "Young's modulus": {"bar": "missed, with an error in a change of 21% (23% among films), against a bar of 11% and 64% for predicting no change", "least_change_taken_as_resolved": "26%"}, "refractive index": {"bar": "missed, with an error in a change of 4.1% among films, against a bar of 3.5% and 19% for predicting no change", "least_change_taken_as_resolved": "7%"}, "dielectric constant κ": {"bar": "missed, with an error in a change of 37% (45% among films), against a bar of 15% and 90% for predicting no change", "least_change_taken_as_resolved": "45%"}, "Tauc gap": {"bar": "missed, with an error in a change of 23%, against a bar of 9% and 39% for predicting no change", "least_change_taken_as_resolved": "26%"}, "mean bond length": {"bar": "missed, with an error in a change of 2.7% among films, against a bar of 2% and 22% for predicting no change", "least_change_taken_as_resolved": "4%"}, "mean coordination number": {"bar": "missed, with an error in a change of 13% (15% among films), against a bar of 10% and 69% for predicting no change", "least_change_taken_as_resolved": "17%"}}}, "density_g_per_cm3": {"mean": 2.17, "standard_error": 0.047, "cells": 6}, "youngs_modulus_gpa": {"mean": 54.556, "standard_error": 5.035, "cells": 6}, "refractive_index": {"mean": 1.467, "standard_error": 0.013, "cells": 4}, "static_dielectric_constant": {"mean": 3.732, "standard_error": 0.132, "cells": 4}, "tauc_gap_ev": {"mean": 8.019, "standard_error": 0.129, "cells": 4}, "mean_coordination": {"mean": 3.738, "standard_error": 0.014, "cells": 6}, "mean_bond_length_angstrom": {"mean": 1.569, "standard_error": 0.002, "cells": 6}, "formation_energy_ev_per_atom": {"mean": -2.846, "standard_error": 0.003, "cells": 6}, "reuss_lower_bound_on_youngs_modulus_gpa": 43.603, "neighbours": {"B": {"O": {"number": 2.981, "median_distance_angstrom": 1.368}}, "O": {"B": {"number": 0.41, "median_distance_angstrom": 1.368}, "Si": {"number": 1.588, "median_distance_angstrom": 1.621}}, "Si": {"O": {"number": 4.0, "median_distance_angstrom": 1.621}}}, "spectrum": {"note": "Near and below the gap it includes the defect states that so fast a quench leaves.", "photon_energy_ev": [7.0, 7.5, 8.0, 8.5, 9.0, 9.5, 10.0, 10.5, 11.0], "epsilon_2": [0.002, 0.008, 0.032, 0.099, 0.263, 0.611, 1.025, 1.394, 1.653]}, "notes_on_the_results": {"remarks": ["HSE06's highest filled and lowest empty levels at Γ, which may be a defect's, lie 7.27, 6.48, 7.06, 7.27 eV apart in the cells. It puts the six levels on each side of the gap 1.14 eV further apart, on average, than r²SCAN does.", "Tauc's line is fitted to the cells' mean r²SCAN spectrum of independent electrons, raised by that much, where α is 30,000 to 200,000 cm⁻¹. α first reaches 10,000 cm⁻¹ at 8.10 eV and 100,000 cm⁻¹ at 9.25 eV.", "The cells' own indices are 1.468, 1.488, 1.482, 1.430, and those cells' mean density is 2.162 g/cm³."]}, "run_times": ["melt and quench on the learned potential PET-MAD-S 1.6 (with VASP's single points, to correct its pressure) (103 atoms): 7,369 s on 4 vCPUs (AMD EPYC).", "r²SCAN+rVV10 relaxation in VASP, 6 runs (98 to 103 atoms): 194 to 592 s each on 16 vCPUs (AMD EPYC, Intel Xeon).", "r²SCAN response to a field in VASP, 4 runs (98 to 103 atoms): 655 to 1,531 s each on 16 vCPUs (AMD EPYC, Intel Xeon).", "r²SCAN response to a field in VASP (again, by damped steps, as the Born charges had missed their sum rule), 2 runs (98 to 103 atoms): 1,503 to 2,003 s each on 16 vCPUs (AMD EPYC, Intel Xeon).", "r²SCAN+rVV10 force constants in VASP, 4 runs (98 to 103 atoms): 421 to 739 s each on 16 vCPUs (AMD EPYC, Intel Xeon).", "r²SCAN+rVV10 elastic constants in VASP, 6 runs (98 to 103 atoms): 562 to 1,104 s each on 16 vCPUs (AMD EPYC, Intel Xeon).", "HSE06 levels in VASP, 4 runs (98 to 103 atoms): 85 to 225 s each on 16 vCPUs (AMD EPYC).", "r²SCAN optical spectrum in VASP, 4 runs (98 to 103 atoms): 430 to 717 s each on 16 vCPUs (AMD EPYC, Intel Xeon).", "melt and quench on the learned potential PET-MAD-S 1.6, 5 runs (98 to 103 atoms): 2,999 to 7,199 s each on 4 vCPUs (AMD EPYC, Intel Xeon)."]}